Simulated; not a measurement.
{"formula": "Na3Sc3PuS8", "space_group": "R-3m", "property": "band gap", "method": {"name": "HSE06, without phonons or spin–orbit coupling", "program": "dft", "known_error": "We have no test on such magnets, and in our tests on four magnetic dioxides of actinides HSE06 missed the measured gap by 0.3 eV on average."}, "notes": ["The least direct gap is taken within one spin.", "Spin–orbit coupling, which is left out, splits a partly filled f shell, and may change this gap markedly.", "Coordinates of k are in the reciprocal axes of the conventional cell.", "The remaining notes are on the crystal's structure and ground state.", "A partly filled 5f shell has several states in r²SCAN, and a calculation can end in one that is up to 0.1 eV per atom above the lowest, with another gap and another ranking of the magnetic orders.", "r²SCAN puts the filled 5f levels of plutonium too high and the empty ones too low, so the real gap may be much wider than r²SCAN's.", "r²SCAN can choose the wrong magnetic order, or give one to a crystal that really has none."], "caution": "The crystal's structure or ground state is in some doubt; see the notes after the results.", "values": {"band_gap_eV": 1.97, "gap_type": "indirect", "valence_top_at": "Γ", "conduction_bottom_at": "zone-boundary point k = (0, 0.5, 1)", "least_direct_gap_eV": 2.16, "least_direct_gap_at": "zone-boundary point k = (0, 0, 1.5)", "band_gap_with_spin_orbit_eV": null}, "structure": {"cell": {"a": 7.6, "c": 19.816}, "sites": [["Na", "9d", 0.5, 0, 0.5], ["Sc", "9e", 0.5, 0, 0], ["Pu", "3a", 0, 0, 0], ["S", "6c", 0, 0, 0.2611], ["S", "18h", 0.1619, 0.8381, 0.5942]], "relaxed_in": "r²SCAN", "starting_structure": "a calculated one from the Alexandria database"}, "ground_state": {"method": "r²SCAN", "program": "dft", "energy_above_hull_meV_per_atom": 30, "band_gap_eV": 0.75, "band_gap_with_spin_orbit_eV": 0.55, "magnetic_order": "ferromagnetic", "kind_of_order_is_decided_in_this_method": false}, "notes_on_the_results": {"notes": ["Both edges belong to the majority spin.", "HSE06 with spin–orbit coupling isn't set up here for magnets. The change that the coupling makes in r²SCAN would leave a gap of 1.76 eV, but what it does to this partly filled shell there needn't hold in HSE06.", "The remaining notes are on the crystal's structure and ground state.", "The ground state's moments on plutonium are the spins alone, without the orbital moments that spin–orbit coupling brings. The real moments on plutonium, and their order, may be quite different, or they may vanish.", "The magnetic order is undecided, since the lowest states are too close to rank with confidence.", "The gap depends on the order: in r²SCAN and on the same k-points, another state, with opposed spins and no net moment, has a gap that is 0.19 eV wider."]}, "run_times": {"this_property": ["HSE06 single point with band energies, 2 runs (15 atoms, 3×3×3 k-mesh, bands at 6 k-points, spin-polarised): 9.7 to 14 min each on 16 vCPUs (Intel Xeon).", "PBEsol+U single point, 2 runs (15 atoms, 2×2×2 k-mesh, spin-polarised): 12 to 22 s each on 4 vCPUs (Intel Xeon).", "PBEsol+U search for the lowest filling of the orbitals (15 atoms, 2×2×2 k-mesh, spin-polarised, light settings): 52 s on 4 vCPUs (Intel Xeon).", "Together these used 6.4 vCPU-hours."]}}